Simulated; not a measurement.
{"formula": "MgFeAlO4", "space_group": "Imma", "property": "band gap", "method": {"name": "HSE06, without phonons or spin–orbit coupling", "program": "dft", "known_error": "In our tests on 44 magnetic insulators of 3d metals, HSE06 missed the measured gap, mostly an edge of absorption, by 0.7 eV on average, and was usually too wide."}, "notes": ["Whether the gap is direct is judged in the zone of the magnetic cell, which is twice as large as the crystal's primitive cell and folds its bands.", "Excitations within a partly filled d shell can absorb light far below this gap.", "The remaining notes are on the crystal's structure and ground state.", "r²SCAN+U can choose the wrong magnetic order, or give one to a crystal that really has none."], "structure": {"cell": {"a": 5.781, "b": 5.815, "c": 8.246}, "sites": [["Mg", "4a", 0, 0, 0], ["Fe", "4e", 0, 0.25, 0.618], ["Al", "4c", 0.25, 0.25, 0.25], ["O", "8h", 0, 0.0257, 0.2488], ["O", "8i", 0.2423, 0.25, 0.0203]], "relaxed_in": "r²SCAN+U (U = 2.5 eV on Fe)", "starting_structure": "a calculated one from the Alexandria database"}, "values": {"band_gap_eV": 4.22, "gap_type": "indirect, but nearly direct", "least_direct_gap_eV": 4.24, "sizes_of_the_largest_moments_within_atomic_spheres_μB": {"Fe": 3.85, "O": 0.16}}, "ground_state": {"method": "r²SCAN+U", "program": "dft", "energy_above_hull_meV_per_atom": 31, "band_gap_eV": 3.12, "magnetic_order": "antiferromagnetic"}, "run_times": {"this_property": ["HSE06 single point with band energies (28 atoms, 24 k-points, bands at 6 k-points, spin-polarised): 34 s on 16 vCPUs (AMD EPYC)."]}}